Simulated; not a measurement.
{"title": "The residual resistivity of Mo5Si3 (W5Si3 type) with vacancies on sites of Mo, 6.2 for each 100 of all its sites, which is 10% of its Mo sites", "composition, at.%": {"Si": 40.0, "Mo": 60.0}, "the perfect crystal": "Mo5Si3 (W5Si3 type), I4/mcm (140)", "series": ["The residual resistivity of Mo5Si3 (W5Si3 type) with vacancies on sites of Mo", "The residual resistivity of Mo5Si3 (W5Si3 type) with defects, about 6 for each 100 of all the crystal's sites", "The residual resistivity of silicides with vacancies on sites of the other element, about 6 for each 100 of all the crystal's sites"], "method": "The Kubo–Greenwood formula, summed by our own script on the levels and velocities of plane-wave PAW DFT in VASP 6.6.1, in r²SCAN, PBEsol and LDA, all on structures that PBEsol relaxed at 400 eV on 2×2×2 k-points. Each method has one self-consistent run on each cell, on 8 other inequivalent k-points, at 400 eV, with a Gaussian smearing of 0.1 eV and the PBE PAW datasets Si and Mo. The runs have no spin, and no moments were tried. A periodic cell conducts perfectly by itself, so each one's conductivity, as a mean over directions, was summed with an added scattering rate η of 0.1 to 0.5 eV (a Lorentzian's half width), and fitted to 1/(ρ + aη) + cη. The result is the cells' mean ρ, and the extrapolation is our own. The atoms are at rest, so it leaves out phonons, as well as grain boundaries, surfaces, spin–orbit coupling and localisation beyond the cell.", "structures found by": "Three supercells of different shapes each had 72 Si and 120 Mo sites. In each, 12 random Mo atoms were taken out. Each cell was shaken and relaxed on the learned potential PET-MAD, and PBEsol then relaxed its atoms and its cell. The disorder is frozen in, and wasn't annealed. We didn't calculate whether the crystal would hold so much, or would hold it in this form, so a real film may instead have other defects, clusters or a second phase.", "our tests": "We compared about 680 of our results with about 3 defects for each 100 sites, in PBEsol, with the dilute limit by another method and program, which they needn't match exactly. In hosts with ample carriers, about 530 defects with no spin gave a median of 0.99 times that limit, with four fifths between 0.78 and 1.22 times, and all between 0.3 and 2.5. Another 70 weak scatterers, whose limit is under 5 µΩ·cm, gave 0.8 to 2.3 times, and 34 that were run with spin 0.2 to 1.9. In semimetals and other hosts with few carriers, 46 gave 0.1 to 3.3 times. That leaves out the cases that we call unresolved and ten whose guests lay in another place, and no larger amount was compared. The functionals share these errors, so their spread is no bound on them.", "lab check": "This method narrowly passed its lab check on crystals. r²SCAN (or PBEsol, for three with moments) was off by a factor of 1.32 on average, where our limit for passing is 1.35, against the measured residual resistivities of 21 crystals with 2 to 26% of vacancies or solutes. It gave 0.6 to 1.3 times the measured value, but 3.5 times for one nitride whose perfect crystal is unstable. It put in the right order all ten pairs that differ only in amount, and whose measured values differ by over 20%. None had interstitials or exchanged atoms, and none was of NiAl, TiN, Ru, Mo, Rh or Ir.", "results": {"r²SCAN": {"the residual resistivity, in µΩ·cm": 149, "the same from each cell alone, µΩ·cm": [150, 153, 142], "the same from η of 0.2 to 0.6 eV, µΩ·cm": 148, "the same for the perfect crystal, which should give zero, µΩ·cm": 18.8, "states at the Fermi level, per eV and atom": 0.56, "the perfect crystal's states there": 0.48}, "PBEsol": {"the residual resistivity, in µΩ·cm": 143, "the same from each cell alone, µΩ·cm": [144, 147, 139], "the same from η of 0.2 to 0.6 eV, µΩ·cm": 143, "the same for the perfect crystal, which should give zero, µΩ·cm": 21.4, "states at the Fermi level, per eV and atom": 0.61, "the perfect crystal's states there": 0.54}, "LDA": {"the residual resistivity, in µΩ·cm": 142, "the same from each cell alone, µΩ·cm": [143, 145, 138], "the same from η of 0.2 to 0.6 eV, µΩ·cm": 142, "the same for the perfect crystal, which should give zero, µΩ·cm": 21.4, "states at the Fermi level, per eV and atom": 0.61, "the perfect crystal's states there": 0.54}}, "the methods' range, as % of their mean": 5, "the resistivity over the number of defects for each 100 of all the sites, µΩ·cm": {"r²SCAN": 24, "PBEsol": 23, "LDA": 23}, "the relaxed cells, in PBEsol": {"density, g/cm³": 7.81, "the perfect crystal's density, g/cm³": 8.35, "swelling over the perfect crystal with as many sites, % by volume (unsure by 0.5 points or more)": -2.1, "the largest principal strain of any cell against the perfect crystal, at equal volumes, % (unsure by up to 2 points)": 0.5, "rms move of the atoms from their sites, Å": 0.09, "shortest and typical distance from an atom of the first element to the nearest of the second, Å": {"Si–Si": [2.33, 3.19], "Si–Mo": [2.44, 2.5], "Mo–Mo": [2.39, 2.68]}}, "the first cell": {"vectors, Å": [[-9.532, -9.505, -0.003], [-9.536, 9.508, -0.001], [-0.003, -0.002, -14.56]], "atoms, Å": [["Si", -3.17, -1.58, -9.69], ["Si", -11.14, 3.16, -9.7], ["Si", -3.21, 1.61, -12.19], ["Si", -11.12, 6.32, -12.16], ["Si", -4.9, -4.77, -8.51], ["Si", -4.86, -4.78, -10.9], ["Si", -7.93, 3.17, -7.27], ["Si", -6.44, -1.59, -7.27], ["Si", -7.93, 6.36, -9.7], ["Si", -6.38, 1.6, -9.71], ["Si", -9.61, -0.15, -6.06], ["Si", -9.5, -0.15, -8.45], ["Si", -12.69, -1.68, -9.74], ["Si", -11.2, -6.18, -9.69], ["Si", -12.67, 1.56, -12.18], ["Si", -11.13, -3.17, -12.08], ["Si", -14.08, -4.74, -8.5], ["Si", -14.2, -4.72, -10.9], ["Si", -3.11, -1.45, -4.86], ["Si", -11.19, 3.08, -4.89], ["Si", -3.16, 1.67, -7.23], ["Si", -11.15, 6.34, -7.29], ["Si", -14.29, 4.74, -3.64], ["Si", -4.79, -4.74, -6.07], ["Si", -7.9, -6.36, -7.33], ["Si", -15.89, -1.59, -7.25], ["Si", -7.84, -3.28, -9.77], ["Si", -15.94, 1.72, -9.71], ["Si", -0.12, 0.04, -6.04], ["Si", -9.54, -9.48, -8.49], ["Si", -7.92, 2.99, -2.39], ["Si", -6.4, -1.46, -2.43], ["Si", -7.9, 6.33, -4.87], ["Si", -6.43, 1.59, -4.74], ["Si", -9.36, 0.18, -1.24], ["Si", -9.56, -0.07, -3.66], ["Si", -12.45, -1.38, -4.8], ["Si", -11.18, -6.46, -4.86], ["Si", -12.68, 1.57, -7.23], ["Si", -11.12, -3.23, -7.32], ["Si", -14.25, -4.75, -3.66], ["Si", -14.14, -4.76, -6.1], ["Si", -3.37, -1.74, -0.04], ["Si", -11.03, 2.93, -14.55], ["Si", -3.15, 1.59, -2.44], ["Si", -11.13, 6.31, -2.41], ["Si", -4.77, -4.68, -13.37], ["Si", -4.78, -4.66, -1.19], ["Si", -7.93, -6.33, -2.44], ["Si", -15.88, -1.6, -2.44], ["Si", -8.06, -3.12, -4.84], ["Si", -15.94, 1.59, -4.86], ["Si", -0.02, 0.0, -1.21], ["Si", -0.11, 0.02, -3.66], ["Si", -7.95, 3.13, -12.16], ["Si", -6.33, -1.63, -12.19], ["Si", -7.96, 6.36, -0.02], ["Si", -6.3, 1.68, -14.54], ["Si", -9.55, -0.05, -10.91], ["Si", -9.59, 0.12, -13.42], ["Si", -12.62, -1.42, -14.55], ["Si", -11.28, -6.36, -0.02], ["Si", -12.69, 1.58, -2.38], ["Si", -11.09, -3.11, -2.51], ["Si", -4.76, 4.66, -13.38], ["Si", -4.74, 4.65, -1.21], ["Si", -7.94, -6.34, -12.08], ["Si", -15.91, -1.58, -12.14], ["Si", -7.85, -3.13, -14.55], ["Si", -15.95, 1.61, -14.56], ["Si", -9.54, -9.49, -10.92], ["Si", -0.03, 0.01, -13.35], ["Mo", -7.41, -0.76, -9.73], ["Mo", -6.9, 5.46, -12.11], ["Mo", -4.02, -2.63, -12.09], ["Mo", -10.28, 7.36, -9.7], ["Mo", -8.81, 7.38, -12.15], ["Mo", -2.15, -0.74, -12.11], ["Mo", -12.19, 5.49, -9.71], ["Mo", -5.5, -2.61, -9.69], ["Mo", -9.52, 4.75, -10.92], ["Mo", -4.77, 0.01, -10.91], ["Mo", -12.18, 4.02, -7.28], ["Mo", -2.14, 0.8, -9.71], ["Mo", -8.82, 2.11, -9.67], ["Mo", -5.49, 2.65, -7.3], ["Mo", -4.02, 2.63, -9.69], ["Mo", -6.89, 4.04, -9.69], ["Mo", -7.43, 0.71, -7.27], ["Mo", -10.24, 2.09, -7.27], ["Mo", -4.78, 0.03, -8.49], ["Mo", -9.53, 4.75, -8.5], ["Mo", -16.94, -0.7, -9.7], ["Mo", -6.91, -4.05, -12.19], ["Mo", -13.6, -2.63, -12.16], ["Mo", -10.23, -2.23, -9.66], ["Mo", -8.79, -2.13, -12.18], ["Mo", -11.67, -0.75, -12.09], ["Mo", -15.02, -2.62, -9.7], ["Mo", -9.53, -4.76, -10.93], ["Mo", -14.31, 0.02, -10.89], ["Mo", -7.42, -0.73, -4.9], ["Mo", -6.86, 5.47, -7.3], ["Mo", -4.06, -2.62, -7.27], ["Mo", -10.29, 7.37, -4.85], ["Mo", -8.81, 7.38, -7.27], ["Mo", -2.15, -0.72, -7.32], ["Mo", -12.16, 5.5, -4.86], ["Mo", -5.52, -2.58, -4.86], ["Mo", -9.54, 4.73, -6.05], ["Mo", -4.78, 0.06, -6.06], ["Mo", -11.67, 0.72, -9.69], ["Mo", -8.87, -7.35, -9.71], ["Mo", -15.02, 2.63, -7.28], ["Mo", -13.57, 2.62, -9.71], ["Mo", -16.95, 0.71, -7.26], ["Mo", -10.26, -7.34, -7.27], ["Mo", -14.32, 0.02, -8.5], ["Mo", -9.43, -4.72, -8.48], ["Mo", -12.17, 4.02, -2.43], ["Mo", -8.85, 2.1, -4.89], ["Mo", -5.49, 2.58, -2.41], ["Mo", -4.06, 2.61, -4.88], ["Mo", -6.85, 4.02, -4.86], ["Mo", -10.27, 2.12, -2.57], ["Mo", -4.76, 0.04, -3.65], ["Mo", -9.51, 4.72, -3.65], ["Mo", -16.95, -0.74, -4.84], ["Mo", -6.98, -4.03, -7.26], ["Mo", -13.57, -2.6, -7.28], ["Mo", -11.69, -0.74, -7.34], ["Mo", -12.05, -3.95, -4.9], ["Mo", -14.96, -2.6, -4.85], ["Mo", -9.58, -4.85, -6.08], ["Mo", -14.27, 0.02, -6.05], ["Mo", -7.38, -0.68, -14.54], ["Mo", -6.9, 5.44, -2.44], ["Mo", -4.06, -2.61, -2.51], ["Mo", -10.34, 7.38, 0.0], ["Mo", -8.81, 7.38, -2.43], ["Mo", -2.15, -0.75, -2.38], ["Mo", -12.13, 5.4, 0.0], ["Mo", -9.5, 4.66, -1.23], ["Mo", -4.79, 0.06, -1.2], ["Mo", -12.15, -5.48, -2.45], ["Mo", -8.83, -7.38, -4.84], ["Mo", -15.02, 2.63, -2.4], ["Mo", -13.62, 2.59, -4.84], ["Mo", -6.91, -5.45, -4.84], ["Mo", -16.95, 0.71, -2.44], ["Mo", -10.25, -7.36, -2.41], ["Mo", -14.28, 0.03, -3.65], ["Mo", -9.57, -4.77, -3.67], ["Mo", -12.18, 4.03, -12.13], ["Mo", -2.19, 0.66, -14.56], ["Mo", -5.52, 2.63, -12.08], ["Mo", -6.93, 4.05, -0.03], ["Mo", -7.41, 0.69, -12.14], ["Mo", -10.25, 2.11, -12.07], ["Mo", -4.77, 0.0, -13.36], ["Mo", -9.52, 4.7, -13.37], ["Mo", -16.94, -0.73, 0.0], ["Mo", -6.89, -4.0, -2.44], ["Mo", -13.54, -2.61, -2.43], ["Mo", -10.24, -2.09, -14.56], ["Mo", -8.77, -2.08, -2.34], ["Mo", -11.64, -0.68, -2.35], ["Mo", -12.16, -3.97, -0.03], ["Mo", -15.0, -2.62, -0.02], ["Mo", -9.55, -4.73, -1.22], ["Mo", -14.31, 0.04, -1.2], ["Mo", -12.16, -5.46, -12.2], ["Mo", -8.86, -7.35, -14.55], ["Mo", -15.01, 2.64, -12.15], ["Mo", -13.57, 2.59, -14.56], ["Mo", -6.89, -5.47, -0.01], ["Mo", -16.93, 0.74, -12.13], ["Mo", -10.3, -7.35, -12.15], ["Mo", -14.31, 0.04, -13.34], ["Mo", -9.55, -4.75, -13.37]]}, "notes_on_the_results": {"doubts": ["The perfect crystal should give zero, but gives 19 µΩ·cm in r²SCAN, 21 µΩ·cm in PBEsol and 21 µΩ·cm in LDA, as the fit can take low transitions between a crystal's own bands for scattering. But these cells' spectrum in PBEsol is flat on average up to 0.3 eV, and each method's value is within 10% of what its lowest 0.05 eV gives with no fit, so the fit probably doesn't err so here."]}, "run_times": ["relaxations with the learned potential PET-MAD, and not DFT, 4 runs (180 to 192 atoms): 37 to 901 s each on 4 vCPUs (AMD EPYC).", "PBEsol relaxation, in VASP, 4 runs (180 to 192 atoms): 902 to 1,898 s each on 32 vCPUs (AMD EPYC, Intel Xeon).", "r²SCAN single point with optical matrix elements, in VASP, 6 runs (180 to 192 atoms): 1,430 to 2,452 s each on 32 vCPUs (AMD EPYC, Intel Xeon).", "PBEsol single point with optical matrix elements, in VASP, 6 runs (180 to 192 atoms): 982 to 1,764 s each on 32 vCPUs (AMD EPYC).", "LDA single point with optical matrix elements, in VASP, 6 runs (180 to 192 atoms): 775 to 1,801 s each on 32 vCPUs (AMD EPYC, Intel Xeon)."]}